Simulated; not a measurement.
{"formula": "NaHgSb", "space_group": "P6_3mc", "property": "electric field gradients and quadrupole couplings", "method": {"name": "r²SCAN+rVV10", "program": "dft", "known_error": "These runs use's own PAW data, which differ from the ground state's."}, "notes": ["The gradients are for atoms at rest. Vzz is the tensor's principal value of largest size. A coupling is the size of eQVzz/h, for the isotope's tabulated quadrupole moment Q (Stone, IAEA, INDC(NDS)-0833, 2021).", "Spin–orbit coupling is left out, which can move the gradients at and beside Hg and Sb. In our tests it moved some heavy elements' by next to nothing, and Bi's in Bi₂Se₃ by over half.", "We haven't compared a gradient at Hg with measurement, so the known error doesn't cover it."], "caution": "Some of these results are doubtful; see the notes after them.", "values": {"sites": {"Na": {"Vzz_1e21_V_per_m2": 0.28, "asymmetry": 0.0, "isotope": "23Na", "quadrupole_coupling_size_MHz": 0.697, "highest_NQR_line_MHz": 0.348}, "Hg": {"Vzz_1e21_V_per_m2": 6.71, "asymmetry": 0.0, "Vzz_axis": "along c (towards a neighbouring Sb)", "isotope": "201Hg", "quadrupole_coupling_size_MHz": 62.8, "highest_NQR_line_MHz": 31.4}, "Sb": {"Vzz_1e21_V_per_m2": -1.59, "asymmetry": 0.0, "isotope": "121Sb", "quadrupole_coupling_size_MHz": 20.9, "highest_NQR_line_MHz": 6.27}}}, "structure": {"cell": {"a": 4.789, "c": 7.734}, "sites": [["Na", "2a", 0, 0, 0], ["Hg", "2b", "1/3", "2/3", 0.18], ["Sb", "2b", "1/3", "2/3", 0.7892]], "relaxed_in": "r²SCAN+rVV10", "starting_structure": "a calculated one from the Open Quantum Materials Database"}, "ground_state": {"method": "r²SCAN+rVV10", "program": "dft", "energy_above_hull_meV_per_atom": 0, "magnetic_order": "none"}, "notes_on_the_results": {"notes": ["At Na and Sb, a coarser mesh of k-points may change the gradient by up to a quarter, or by 0.04 × 10²¹ V/m² where it is small.", "The remaining notes are on the crystal's structure and ground state.", "Only estimates put some other structures of this formula higher, so one may still be lower. They rest partly on a stored DFT result in the DFT code's r²SCAN, shifted by a fit to the scale of the DFT code's r²SCAN+rVV10, and partly on structures that a learned potential relaxed, and DFT didn't."]}, "run_times": {"this_property": ["r²SCAN+rVV10 single point with electric field gradients (6 atoms, 3,179 k-points): 2.1 min on 4 vCPUs (Intel Xeon).", "r²SCAN+rVV10 single point with electric field gradients on a coarser k-mesh as a check (6 atoms, 1,521 k-points): 41 s on 4 vCPUs (Intel Xeon).", "Together these used 11 vCPU-minutes."]}}